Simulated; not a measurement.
{"formula": "MgCo2Si", "space_group": "P4/mmm", "property": "plasma frequency and Fermi velocity", "method": {"name": "r²SCAN", "program": "The DFT code and BoltzTraP2 26.3.1", "known_error": "In our tests on 28 metals, its plasma frequencies missed the measured ones by 13% in the median and were mostly too high, most of all in the magnets Fe and FeSn, at 1.7 and 2.6 times the measured."}, "notes": ["BoltzTraP2 interpolated the bands from 220 irreducible k-points. The sums over the Fermi surface are at 300 K, without spin–orbit coupling. The plasma frequency is Drude's, unscreened. All electrons are taken to have one mean free path λ, which isn't calculated. Correlations that make electrons heavier are left out.", "These are the figures of the magnetic order that is given, and can change much with that order.", "The remaining notes are on the crystal's structure and ground state.", "r²SCAN puts the magnetic metals Cr, Fe and Co too low in energy beside many of their compounds, so one that has been made can seem unstable, most of all where that element is among its competing phases.", "r²SCAN can give a metal moments that are too large, or that the real one lacks, and can choose the wrong order."], "structure": {"cell": {"a": 2.782, "c": 6.083}, "sites": [["Mg", "1a", 0, 0, 0], ["Co", "2h", 0.5, 0.5, 0.288], ["Si", "1b", 0, 0, 0.5]], "relaxed_in": "r²SCAN", "starting_structure": "a calculated one from the Alexandria database"}, "values": {"plasma_frequency_eV": 4.04, "rms_fermi_velocity_1e5_m_per_s": 5.69, "resistivity_times_mean_free_path_1e-16_ohm_m2": 19.3, "lowest_plasma_frequency_eV": 3.88, "highest_plasma_frequency_eV": 4.11, "resistivity_times_mean_free_path_along_best_axis_1e-16_ohm_m2": 18.6, "resistivity_times_mean_free_path_along_worst_axis_1e-16_ohm_m2": 19.7}, "ground_state": {"method": "r²SCAN", "program": "dft", "energy_above_hull_meV_per_atom": 60, "magnetic_order": "antiferromagnetic"}, "notes_on_the_results": {"notes": ["The plasma frequency is 4.11 eV in the ab plane and 3.88 along c, with a root mean square of 4.04. On their own k-mesh, these sums have 0.23 states per eV and atom at the Fermi level.", "The resistivity times λ is 19.7 × 10⁻¹⁶ Ω m² in the ab plane and 18.6 along c, with a harmonic mean of 19.3."]}, "run_times": {"this_property": ["r²SCAN single point with band energies, 3 runs (8 atoms, 2,268 k-points, spin-polarised): from 16 s (bands at 220 k-points) to 18 s (bands at 84 k-points) on 16 vCPUs (AMD EPYC), summing to 51 s.", "BoltzTraP2, band interpolation and Boltzmann transport, 2 runs (8 atoms, 14 bands): 13 s (84 irreducible k-points) and 13 s (220 irreducible k-points) on 4 vCPUs (AMD EPYC).", "Together these used 15 vCPU-minutes."]}}